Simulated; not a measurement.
{"formula": "Si2Se", "space_group": "Cmcm", "property": "point defect", "of": {"defect": "Se vacancy"}, "method": {"name": "r²SCAN+rVV10 supercell at one k-point, searched from several starting structures in PBEsol, corrected for its size, and set against HSE06's band edges", "program": "VASP 6.6.1, with our DFT code for the band edges and the permittivity, and pydefect 0.10.1 for the correction", "known_error": "Seven anion vacancies' levels were 0.6 eV from measured ones on average; formation energies were 0.5 eV off for Schottky and Frenkel pairs, nearly all in halides, and a like calculation of neutral oxygen vacancies was 0.8 eV off; those tests had no host whose gap r²SCAN closes."}, "caution": "Some of these results are doubtful; see the notes after them.", "structure": {"cell": {"a": 3.909, "b": 19.45, "c": 3.606}, "sites": [["Si", "4c", 0, 0.0371, 0.25], ["Si", "4c", 0, 0.6048, 0.25], ["Se", "4c", 0, 0.3201, 0.25]], "relaxed_in": "r²SCAN+rVV10", "starting_structure": "a calculated one from the Alexandria database"}, "values": {"host_band_gap_eV": 0.5, "stable_charges": [0, -1], "transition_levels": [{"charges": "0/-1", "above_valence_band_eV": 0.23, "below_conduction_band_eV": 0.28}], "formation_energy_with_fermi_level_at_valence_band_top_eV": {"0": 2.04, "-1": 2.27}, "formation_energy_with_fermi_level_in_mid_gap_eV": 2.02, "growth_for_these_energies": {"favours_the_defect": "most", "chemical_potentials_from_elements_at_0_K_eV": {"Se": -0.76}, "in_equilibrium_with": ["the phases into which the crystal would decompose, in its place", "elemental Si", "solid SiSe₂ (structure by analogy)"]}, "unpaired_electrons": {"0": 0, "-1": 1}, "capture_of_a_carrier": {"charge_before": 0, "captures": "electron", "zero_phonon_line_eV": 0.28, "relaxation_energy_eV": 0.19, "mean_phonon_energy_meV": 31, "huang_rhys_factor": 6.2, "classical_barrier_to_nonradiative_capture_eV": 0.01, "emission_peak_if_radiative_eV": null, "emission_width_at_300_K_eV": null}}, "ground_state": {"method": "r²SCAN+rVV10", "program": "our DFT code", "energy_above_hull_meV_per_atom": 53, "magnetic_order": "none"}, "notes_on_the_results": {"notes": ["Charges from +2 to −2 were calculated, in a supercell of 54 atoms whose images lie 10.8 Å apart. There, at one mean-value k-point, away from Γ, VASP relaxed 14 defect structures with PBEsol, and then, with r²SCAN+rVV10, the best at each charge that the defect held. A relaxation stops, often at its first step in the second functional, once it is predicted to gain under 4 meV more in the first or 8 meV in the second, and that gain is counted. One that runs out of steps may have up to 50 meV left. The size correction (after Kumagai and Oba) uses a static permittivity of 7.0 to 10.6 by axis, from our DFT code's perturbation theory with r²SCAN. That functional gives this crystal a direct gap of only 0.07 eV, so the permittivity is a rough one, from a coarse k-mesh that avoids the points of high symmetry.", "Aligned by the mean electrostatic potential, HSE06's valence-band top lies 0.28 eV below r²SCAN+rVV10's, and its conduction-band bottom 0.18 eV above r²SCAN+rVV10's, whose gap is 0.04 eV with the supercell's settings. Since its bands meet or nearly do, r²SCAN+rVV10's edges needn't be the same states as HSE06's, so whatever rests on them is rough. Unless it is said below, a deep level stays put while those edges move, so its depth changes by that edge's shift.", "At a charge of 0, its 2 nearest Si (at first 2.32 Å away) move about 0.2 Å inwards. At a charge of −1, with one unpaired electron and 58% of the atoms' spin on two Si, its 2 nearest Si (at first 2.32 Å away) move about 0.25 Å inwards.", "These energies put the crystal 53 meV per atom above its competing phases of other formulas, so it is taken as level with them, which narrows the chemical potentials' range or fixes them.", "At a charge of 0 the defect can capture an electron from the conduction-band bottom, which frees 0.28 eV. The atoms then move, by 2.2 amu^½ Å in mass-weighted distance, and give 0.19 eV to phonons, so the emission peaks at 0.09 eV. Of that relaxation, 0.03 eV is the correction for the cell's size, mostly for the ions' polarisation beyond it. The motion and its forces are only those within the cell. By the forces that set off that motion, the phonons' mean energy is 31 meV, and so the Huang–Rhys factor is 6.2. That makes the band 0.18 eV wide at half its height in the cold, and 0.25 eV at 300 K. The two states' parabolas cross 0.01 eV up, which is the classical barrier to capture without light. Any error in HSE06's gap passes into these energies. Stiff modes rule the phonons' mean energy, so the Huang–Rhys factor is a lower bound. By these energies so much of what the capture frees goes to phonons that it would hardly give light, so its peak and width are only for information. In our tests in GaN, this method's emission peaks were 0.15 to 0.9 eV too low.", "These numbers aren't settled, and are only for information. With the Fermi level at the valence-band top, the formation energy came out at 3.10 eV at a charge of −2.", "No growth is in equilibrium with so unstable a crystal. Its own atoms' chemical potentials are on average 0.05 eV higher than those that are used, and one element's may be many times that, which would shift the formation energies, but not the levels.", "The remaining notes are on the crystal's structure and ground state.", "The ground state's bands, in r²SCAN+rVV10, touch or overlap only slightly, and that functional can close a real gap."]}, "run_times": {"this_property": ["Our DFT code, r²SCAN single point, 2 runs (6 atoms): 5 s (80 k-points) and 9 s (640 k-points) on 4 vCPUs (AMD EPYC).", "Our DFT code, r²SCAN single point with band energies (6 atoms, 320 k-points, bands at 288 k-points): 5 s on 16 vCPUs (AMD EPYC).", "Our DFT code, r²SCAN single point with band energies (6 atoms, 320 k-points, bands at 4 k-points): 6 s on 4 vCPUs (AMD EPYC).", "Our DFT code, HSE06 single point with band energies, 2 runs (6 atoms, 100 k-points): 16 s (bands at 1 k-point) and 37 s (bands at 4 k-points) on 16 vCPUs (AMD EPYC).", "Our DFT code, r²SCAN single point with band energies (6 atoms, 160 k-points, bands at 4 k-points): 11 s on 4 vCPUs (Intel Xeon Platinum 8124M).", "Our DFT code, r²SCAN DFPT permittivity and Born charges with their ground state (6 atoms, 60 k-points): 2.5 min on 4 vCPUs (Intel Xeon 6975P-C).", "Our DFT code, r²SCAN DFPT Γ-point phonons with their ground state (6 atoms, 60 k-points): 5.3 min on 4 vCPUs (Intel Xeon Platinum 8488C).", "pydefect, finite-size charge corrections, 15 runs: 2 to 3 s each on 4 vCPUs, summing to 35 s.", "Its runs, timed or not, include those on the perfect crystal, and any on an element, but not those behind its hull of competing phases."]}}